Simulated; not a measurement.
{"formula": "C20H15AuN2Sn", "space_group": "C2/c", "property": "spin–orbit splittings at the band edges", "method": {"name": "r²SCAN with spin–orbit coupling", "program": "dft", "known_error": "In our tests on 11 semiconductors with no atom heavier than tellurium, r²SCAN's split-off energies were typically 5% under the measured ones (in Carrier and Wei, arXiv:cond-mat/0403409), while its gaps are usually too narrow, and its spin splittings have had only one test against measurement (Sakano et al., arXiv:1205.3005)."}, "notes": ["The bands, and so the gap, were made self-consistent with spin–orbit coupling, with no atom moved.", "The crystal has an inversion, which with time reversal keeps every level twofold, so no band's spins are split.", "Coordinates of k are in the reciprocal axes of the conventional cell.", "The remaining notes are on the crystal's structure and ground state.", "The gap in r²SCAN+rVV10 is typically 20 to 30% too narrow, by our tests."], "values": {"r²SCAN_gap_without_the_coupling_eV": 4.1, "r²SCAN_gap_with_the_coupling_eV": 4.01, "valence_top_at": "near k = (0.17, 1, −0.25)", "conduction_bottom_at": "zone-boundary point k = (0.5, 0.5, −0.5)", "valence_spin_splitting_meV": 0, "valence_spin_splitting_coefficient_α_eV_Å": 0, "conduction_spin_splitting_meV": 0, "conduction_spin_splitting_coefficient_α_eV_Å": 0}, "structure": {"cell": {"a": 14.351, "b": 18.52, "c": 7.324, "beta": 113.14}, "sites": [["N", "8f", 0.1043, 0.1944, 0.5822], ["H", "4e", 0, 0.5148, 0.25], ["H", "8f", -0.0022, 0.0833, 0.9205], ["H", "8f", 0.1027, 0.3149, 0.1002], ["H", "8f", 0.1046, 0.4475, 0.1062], ["H", "8f", 0.1206, 0.0073, 0.8476], ["H", "8f", 0.1379, 0.4069, 0.639], ["H", "8f", 0.1983, 0.4883, 0.934], ["H", "8f", 0.2401, 0.1659, 0.4401], ["Au", "4c", 0.25, 0.25, 0], ["Sn", "4e", 0, 0.19, 0.25], ["C", "4e", 0, 0.3052, 0.25], ["C", "4e", 0, 0.4562, 0.25], ["C", "8f", 0.0575, 0.3434, 0.1667], ["C", "8f", 0.0582, 0.4185, 0.1682], ["C", "8f", 0.0774, 0.0852, 0.0183], ["C", "8f", 0.11, 0.1301, 0.1852], ["C", "8f", 0.1463, 0.0427, 0.9761], ["C", "8f", 0.1575, 0.2138, 0.7393], ["C", "8f", 0.2129, 0.132, 0.3087], ["C", "8f", 0.2178, 0.4097, 0.7352], ["C", "8f", 0.2487, 0.0454, 0.0992]], "relaxed_in": "r²SCAN+rVV10", "starting_structure": "a measured one from the Crystallography Open Database"}, "ground_state": {"method": "r²SCAN+rVV10", "program": "dft", "energy_above_hull_meV_per_atom": 254, "magnetic_order": "none"}, "notes_on_the_results": {"notes": ["Without the coupling, neither edge is a threefold level that lies clear of the other bands, so no split-off energy is given."]}, "run_times": {"this_property": ["r²SCAN single point, 2 runs (78 atoms): 8 s (12 k-points) and 18 s (45 k-points) on 16 vCPUs (AMD EPYC).", "r²SCAN single point with band energies, 3 runs (78 atoms, 12 k-points): from 15 s (bands at 10 k-points) to 38 s (bands at 55 k-points) on 16 vCPUs (AMD EPYC), summing to 79 s.", "r²SCAN+SOC single point with band energies (78 atoms, 12 k-points, with a search for the band edges over many further k-points): 50 s on 16 vCPUs (AMD EPYC).", "Together these used 41 vCPU-minutes."]}}